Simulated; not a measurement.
{"property": "capture of carriers at a defect's level", "host": "monoclinic HfO₂", "formula": "HfO2", "space_group": "P2_1/c", "defect": "Ca on a site of Hf next to Mg on a site of Hf", "symbol": "Ca_Hf–Mg_Hf", "level": "(-1/-2)", "method": "Every value is calculated by DFT, and not measured, in our plane-wave PAW DFT code. Each is under its method's name: the screened hybrid HSE06; DD-r²SCAN, which is r²SCAN with a share of 1/ε∞ = 0.22 of unscreened exact exchange; the middle-range hybrid HISS; or plain r²SCAN, whose gap is too narrow. The cell has 144 sites, on r²SCAN's lattice, with one mean-value k-point and smooth cutoffs centred on 510 eV (HSE06 and HISS) and 540 eV (DD-r²SCAN and r²SCAN). Each charge's start came from a search of many sites, shapes and spins in r²SCAN and HSE06, on an earlier build. HSE06 relaxed those starts. To find two states that a downhill path joins, one charge's structure is then given the other charge and relaxed. Each method relaxed both states at those spins, and followed each along the line through the minima, with closed shells kept unpolarised. Lower electronic states were searched for at both minima's structures, and not at the other points. The points take a looser SCF tolerance than the default, which moved a test's energy by under 0.2 meV. Where the carrier leaves its orbital on the defect, the difference of the two curves is extended as a straight line. Levels have Kumagai and Oba's correction (Phys. Rev. B 89, 195205), and count from that method's own band edges. The ions beyond the cell are added, as a second vibration that a point charge displaces, to the relaxation energies, Huang–Rhys factors, light, barriers and cross-sections. Cross-sections follow Alkauskas, Yan and Van de Walle (Phys. Rev. B 90, 075202), on each method's anharmonic curves. All take HSE06's electron–phonon coupling with the bands within 26 meV of the edge, uncorrected for the cell's charge, and a point charge's Sommerfeld factor at HSE06's harmonic mean mass. That analysis is by our own code. There is no spin–orbit coupling, dispersion term, vibrational entropy or narrowing of the gap by vibrations.", "lab_check": {"result": "This kind missed most of the marks that were set before it was compared with measurements. Only its levels passed. The figures are HSE06's, mostly for Si, Ge and GaN, and no gate oxide or silicon nitride was checked.", "levels": "Passed in HSE06 and DD-r²SCAN, and missed in the other two. 55 of 57 were found, and missed by 0.13 eV on average (10% of the gap), and by up to 0.67. DD-r²SCAN's missed by 0.13, HISS's by 0.18 and r²SCAN's by 0.28. Differences within a host missed by 0.14 eV, which is 90% of their mean size, though those over 0.2 eV had the right sign in 93% of pairs. The only three in oxides (Ga₂O₃ and ZnO) were all about 0.4 eV too shallow (34 to 71% of their depth). HSE06's gaps of GaN and AlN are 8% too narrow, and the other hybrids' 5 to 16% too wide. Oxides' gaps may be further off.", "relaxation_energies": "Missed. 20 were too large by 0.17 eV on average (53% of the measured mean), as an offset and not a factor, and the other hybrids' were larger still. In GaN about 0.07 eV of that comes from how the measured ones are defined. Changes within a host were good to 28%, and those over 0.1 eV had the right sign in 96% of pairs. Ten phonon energies were 37% too low, largely as they leave out the ions beyond the cell.", "light": "Missed. All 16 energies were too low, by 0.45 eV on average (17%; DD-r²SCAN's missed by 12% and HISS's by 11%) and by up to 1.3 in ZnO, though changes over 0.2 eV within a host all had the right sign. Ten widths in GaN were within 11% on average, but their order was unreliable.", "cross_sections": "Missed badly. 30 of 44 got a value. The 16 that release under three times their relaxation energy were off by a median factor of 10, and by up to 10⁵. The other 14 were off by a median factor of about 6,000, and by up to 10¹⁰ or more, nearly all too low, as were all 7 at attractive centres.", "barriers": "Missed. The cross-sections' own had a value for only 11, which missed by 0.02 eV on average, or as much as their size. Of the 16 classical barriers on the curves, 8 were under 0.1 eV, and the rest were 0.12 to 2.3 eV. So a high barrier or a small cross-section here doesn't show that the real capture is slow."}, "known_error": "A random sample, of 69 levels of 25 defects, was repeated in HSE06 in a cell about twice as large, at one k-point. In gaps over 2 eV the levels moved by 0.3% of the gap on average, the relaxation energies by 1.5% of their mean and the barriers by 5% of theirs. In narrower gaps those were 1.3%, 7% and 27%, the last mostly in a few cases. Cross-sections typically moved under twofold, but at worst by over 10⁵ (in Ge). By the later, fuller set of those repeats, about one in nine distances between the minima, and one in seven Huang–Rhys factors, moved by 10% or more. Searching 26 crossings in all coordinates changed their barriers by about 20% of their mean, and lowered 5 by over 0.1 eV. In a small cell, VASP's HSE06 repeated 172 sums of the two relaxation energies to 0.3% of their mean in the wider gaps, and to 0.5% in the narrower. In one more it ended in another electronic state, and was 55% higher. A barrier that rests on an extended curve is rough. Searching 61 defects again, with three times the random moves, found a lower state at 7 of their 183 stable charges (4%).", "definitions": "Q is the mass-weighted distance along the straight line from the higher charge's minimum (x = 0) to the lower's (x = 1). A charge's relaxation energy is its energy at the other's structure above its own minimum. Its phonon energy is from the cell's curvature along Q about that minimum, and its Huang–Rhys factor counts the phonons in its relaxation. A barrier on the curves is the least classical energy at which the two states meet, with the carrier at its band's edge. Tunnelling or a crossing off the line can make a real activation energy far lower, and a repulsive centre's field adds to it. Marcus's is (released − λ)²/4λ, for the mean relaxation energy λ, where the two are within twofold. A capture is inverted if it releases more than the final charge's relaxation energy. Light's energies are vertical ones, between the level and that band's edge. They're given where they lie in the gap and both charges keep the carrier on the defect, and don't show that it glows. A width is at half height, for a Gaussian. It takes one vibration along the line for all those in the cell, and so is narrower than they would give wherever soft and stiff ones both take part. A cross-section is for direct capture by many phonons alone, into one final structure, and is the coefficient over √(3kT/m), with the density-of-states mass. It leaves out capture through excited or hydrogen-like states, other vibrations, Auger capture and light, so a real one can be far larger. The carrier is taken to be in its band, though many oxides trap holes by themselves. A host's atom between the sites, with an empty site beside it, has sometimes just swung aside by about 1 Å, with its bonds whole. A small v is a vacancy.", "notes_with_values_in_HSE06_unless_they_name_another_method": ["In this host HSE06 traps a hole with no defect, about 0.11 eV from its band's edge. So a defect binds one only by as much as its level is deeper than that.", "Some of these results are doubtful; see the notes after them."], "band_gap_eV": {"HSE06": 5.72, "DD-r²SCAN": 6.58, "HISS": 6.58, "r²SCAN": 4.59}, "level_above_valence_band_eV": {"HSE06": 1.71, "DD-r²SCAN": 2.12, "HISS": 2.22, "r²SCAN": 0.92}, "distance_between_the_minima_u½Å": {"HSE06": 2.87, "DD-r²SCAN": 2.85, "HISS": 2.86, "r²SCAN": 2.74}, "longest_move_of_an_atom_Å": {"HSE06": 0.19, "DD-r²SCAN": 0.19, "HISS": 0.19, "r²SCAN": 0.18}, "part_of_each_relaxation_energy_from_ions_beyond_the_cell_eV": 0.28, "states": [{"charge": -1, "net_spin_μB": 1, "structure_in_HSE06": "One O lies between the sites, with 1 O at 1.31 Å, 1 Mg at 2.35 Å, 1 Hf at 2.65 Å and 1 Ca at 2.72 Å. One Ca lies on a 7-fold site of Hf, with 7 O at 2.18 to 2.72 Å. One Mg lies 0.33 Å from a 7-fold site of Hf, with 7 O at 2.05 to 2.35 Å. A 3-fold site of O is empty, 1.59 Å from the O, 2.04 Å from the Ca and 2.32 Å from the Mg.", "relaxation_is_a_rough_one_from_an_extended_curve_in": "r²SCAN", "relaxation_energy_eV": {"HSE06": 1.44, "DD-r²SCAN": 1.51, "HISS": 1.63, "r²SCAN": 1.17}, "phonon_energy_meV": {"HSE06": 35, "DD-r²SCAN": 36, "HISS": 37, "r²SCAN": 32}, "Huang_Rhys_factor": {"HSE06": 36.0, "DD-r²SCAN": 37.0, "HISS": 39.0, "r²SCAN": 31.0}}, {"charge": -2, "net_spin_μB": 0, "structure_in_HSE06": "One O lies between the sites, with 1 O at 1.46 Å, 1 Mg at 2.08 Å, 1 Ca at 2.55 Å and 1 Hf at 2.68 Å. One Ca lies on a 7-fold site of Hf, with 7 O at 2.21 to 2.55 Å. One Mg lies on a 7-fold site of Hf, with 7 O at 2.08 to 2.25 Å. A 3-fold site of O is empty, 1.44 Å from the O, 1.94 Å from the Ca and 2.22 Å from the Mg.", "relaxation_energy_eV": {"HSE06": 1.56, "DD-r²SCAN": 1.61, "HISS": 1.67, "r²SCAN": 1.4}, "phonon_energy_meV": {"HSE06": 38, "DD-r²SCAN": 38, "HISS": 39, "r²SCAN": 37}, "Huang_Rhys_factor": {"HSE06": 37.0, "DD-r²SCAN": 38.0, "HISS": 39.0, "r²SCAN": 33.0}}], "electron_capture": {"reaction": "Ca_Hf–Mg_Hf(-1) + e⁻ → Ca_Hf–Mg_Hf(-2)", "centre": "repulsive", "energy_released_eV": {"HSE06": 4.01, "DD-r²SCAN": 4.46, "HISS": 4.35, "r²SCAN": 3.67}, "Marcus's_barrier_eV": {"HSE06": 1.05, "DD-r²SCAN": 1.34, "HISS": 1.11, "r²SCAN": 1.11}, "emitted_light_eV": {"HSE06": 2.44, "DD-r²SCAN": 2.85, "HISS": 2.68, "r²SCAN": 2.27}, "its_width_at_0_K_eV": {"HSE06": 0.61, "DD-r²SCAN": 0.62, "HISS": 0.64, "r²SCAN": 0.58}, "absorbed_light_that_frees_the_carrier_eV": {"HSE06": 5.44, "DD-r²SCAN": 5.97, "HISS": 5.98}, "direct_multiphonon_cross_section_at_300_K_cm²": {"HSE06": "under 1e-24", "DD-r²SCAN": "under 1e-24", "HISS": "under 1e-24", "r²SCAN": "under 1e-24"}, "in_HSE06": {"coupling_eV_per_u½Å": 0.0033, "coupling_taken_at": "Ca_Hf–Mg_Hf(-2)", "Sommerfeld_factor_at_300_K": 0.009}}, "hole_capture": {"reaction": "Ca_Hf–Mg_Hf(-2) + h⁺ → Ca_Hf–Mg_Hf(-1)", "centre": "attractive", "energy_released_eV": {"HSE06": 1.71, "DD-r²SCAN": 2.12, "HISS": 2.22, "r²SCAN": 0.92}, "barrier_rests_on_an_extended_curve_in": "HSE06, DD-r²SCAN, HISS and r²SCAN", "barrier_on_the_curves_eV": {"HSE06": 0.02, "DD-r²SCAN": 0.08, "HISS": 0.06, "r²SCAN": 0.01}, "Marcus's_barrier_eV": {"HSE06": 0.01, "DD-r²SCAN": 0.05, "HISS": 0.05, "r²SCAN": 0.03}, "emitted_light_eV": {"HSE06": 0.28, "DD-r²SCAN": 0.61, "HISS": 0.6}, "absorbed_light_that_frees_the_carrier_eV": {"HSE06": 3.28, "DD-r²SCAN": 3.73, "HISS": 3.89, "r²SCAN": 2.32}, "doubts_on_the_cross_section": "A value over 1.4e-14 cm² passes what s-wave scattering allows at 300 K, so it only shows that the capture is very fast.", "direct_multiphonon_cross_section_at_300_K_cm²": {"HSE06": 2.3e-14, "DD-r²SCAN": 5e-15, "HISS": 6.7e-15, "r²SCAN": 1.9e-14}, "its_range_among_the_hybrids_in_decades": 0.7, "in_HSE06": {"coupling_eV_per_u½Å": 0.0063, "coupling_taken_at": "Ca_Hf–Mg_Hf(-1)", "Sommerfeld_factor_at_300_K": 30.0, "coefficient_at_300_K_cm³_per_s": 1.5e-07, "cross_section_cm²": {"150 K": 4.4e-14, "450 K": 1.6e-14}, "its_activation_energy_near_300_K_eV": -0.02}}, "agreement_between_methods": {"the_level_lies": {"in the gap's lower half": "HSE06, DD-r²SCAN, HISS and r²SCAN"}, "the_lower_barrier_on_the_curves_is": {"the hole's": "HSE06, DD-r²SCAN, HISS and r²SCAN"}, "the_electron's_capture_is": {"inverted": "HSE06, DD-r²SCAN, HISS and r²SCAN"}, "the_hole's_capture_is": {"inverted": "HSE06, DD-r²SCAN and HISS", "not inverted": "r²SCAN"}, "range_of_λ_among_the_hybrids_as_percent_of_its_mean": 9}, "atoms_in_HSE06": {"orbital_that_takes_the_carrier": "By Löwdin's projections at x = 0.5 and one k-point, which can make like atoms differ, it has 56% on O1 (mostly p) and 29% on O2 (mostly p), and 2% on the half of the atoms that is furthest from the defect.", "bonds_and_near_distances_that_change_most_Å_from_-1_to_-2": ["O1–Mg1 2.349 → 2.078", "Hf3–O2 2.461 → 2.227", "O1–Ca1 2.715 → 2.549", "O1–O2 1.308 → 1.457", "O4–Mg1 2.055 → 2.176", "Hf2–O2 2.253 → 2.158"], "columns": "atom | place at x = 0, in Å from the defect's middle | move to x = 1, in Å | moments at x = 0 and 1, in μB | Bader charges likewise", "nearest_atoms": ["O1 | -0.43 -0.93 0.40 | 0.11 0.11 -0.02 | 0.55 0.00 | -0.35 -0.74", "Ca1 | -1.51 1.51 -0.07 | 0.06 -0.09 0.01 | 0.01 0.00 | 1.59 1.60", "Mg1 | 1.70 -1.09 -0.57 | -0.17 -0.04 0.07 | 0.01 0.00 | 1.76 1.77", "O2 | -0.32 -1.93 -0.44 | -0.11 0.02 -0.15 | 0.35 0.00 | -0.55 -0.85", "O3 | 2.54 -2.59 -1.69 | -0.02 -0.01 0.02 | 0.00 0.00 | -1.44 -1.44", "O4 | 3.07 0.13 -1.50 | -0.04 -0.01 0.02 | 0.00 0.00 | -1.46 -1.45", "O5 | 2.10 -2.50 0.96 | 0.01 -0.02 0.02 | 0.00 0.00 | -1.44 -1.43", "O6 | 0.60 -0.26 -2.18 | 0.00 0.00 -0.07 | 0.00 0.00 | -1.42 -1.40", "O7 | 2.34 0.10 1.12 | 0.06 0.00 0.05 | 0.00 0.00 | -1.46 -1.45", "O8 | -0.25 3.14 -0.81 | 0.00 -0.02 0.00 | 0.00 0.00 | -1.36 -1.36", "O9 | -2.22 -0.01 -1.55 | -0.05 0.00 -0.01 | 0.00 0.00 | -1.40 -1.39", "O10 | -0.65 2.21 1.90 | 0.01 0.00 0.00 | 0.00 0.00 | -1.37 -1.37", "Hf1 | 1.04 1.24 2.29 | 0.01 -0.01 0.00 | 0.00 0.00 | 2.72 2.72", "O11 | -3.14 2.75 1.02 | 0.01 -0.02 0.00 | 0.00 0.00 | -1.41 -1.41", "Hf2 | -1.57 -3.74 0.04 | 0.04 0.08 -0.05 | 0.00 0.00 | 2.75 2.76", "Hf3 | -1.05 -1.32 -2.71 | -0.01 -0.03 0.06 | 0.01 0.00 | 2.75 2.76"]}, "curves_in_HSE06": {"columns": "x | Q in u½Å | the cell's energy in eV above its own minimum, of Ca_Hf–Mg_Hf(-1) | of Ca_Hf–Mg_Hf(-2). Brackets mark a point that the curve leaves out, as one charge's electrons are changing their state there or before it, and a dash one that wasn't obtained.", "points": ["-1.55 | -4.44 | 2.569 | 6.831", "-0.71 | -2.05 | 0.591 | 3.484", "-0.34 | -0.98 | 0.138 | 2.224", "0.00 | 0.00 | 0.000 | 1.281", "0.25 | 0.72 | 0.075 | 0.737", "0.50 | 1.44 | 0.300 | 0.334", "0.75 | 2.15 | 0.668 | 0.085", "1.00 | 2.87 | 1.151 | 0.000", "1.32 | 3.80 | (1.515) | 0.148", "1.64 | 4.72 | – | 0.611", "1.96 | 5.64 | – | 1.413", "2.29 | 6.58 | – | 2.614"]}, "host_crystal": {"primitive_cell_Å": ["5.1136 0.0000 -0.0068", "0.0000 5.1816 0.0000", "-0.8647 0.0000 5.2237"], "supercell_matrix": [[-1, 2, -1], [1, 2, 1], [2, -1, -1]], "nearest_image_Å": 12.4, "means_over_directions_in_r²SCAN": {"optical_permittivity": 4.55, "static_permittivity": 17.6, "mean_longitudinal_optical_phonon_meV": 83}, "masses_of_one_band_and_valley_in_HSE06": {"electron": {"density_of_states": 1.6, "harmonic_mean": 1.3}, "hole": {"density_of_states": 3.1, "harmonic_mean": 2.7}}}, "notes_on_the_results": {"notes_with_values_in_HSE06_unless_they_name_another_method": ["Ca_Hf–Mg_Hf(-1) is never the lowest charge (a negative U), by at least 0.06 eV: 0 and -2 are equal at 1.37 eV from the valence band's edge.", "This Ca_Hf–Mg_Hf(-2) lies 0.40 eV above the lowest that was found at that charge, and so is metastable. The level between the two charges' lowest states is at 1.31 eV from the valence band's edge."]}, "run_times": ["HSE06 relaxation and search for lower electronic states in our DFT code, 4 runs (144 atoms): 32 to 54 s each on one H100.", "HSE06 in our DFT code: both charges' relaxations, the points of both curves, and the searches for lower electronic states (144 atoms): 252 s on one H100.", "HSE06 relaxation of the perfect supercell, and band edges in the primitive cell, in our DFT code (144 atoms): 19 s on one H200.", "HSE06 electron–phonon couplings with the band edges in our DFT code (144 atoms): 177 s on one H100.", "DD-r²SCAN in our DFT code: both charges' relaxations, the points of both curves, and the searches for lower electronic states (144 atoms): 339 s on one H100.", "DD-r²SCAN relaxation of the perfect supercell, and band edges in the primitive cell, in our DFT code (144 atoms): 17 s on one H200.", "HISS in our DFT code: both charges' relaxations, the points of both curves, and the searches for lower electronic states (144 atoms): 309 s on one H100.", "HISS relaxation of the perfect supercell, and band edges in the primitive cell, in our DFT code (144 atoms): 49 s on one H200.", "r²SCAN in our DFT code: both charges' relaxations, the points of both curves, and the searches for lower electronic states (144 atoms): 1,452 s on 32 vCPUs (AMD EPYC 9755).", "r²SCAN relaxation of the perfect supercell, and band edges in the primitive cell, in our DFT code (144 atoms): 20 s on 32 vCPUs (AMD EPYC)."]}